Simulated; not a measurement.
{"step": "CH3CO* → CH3C* + O*", "face": "Pt(111)", "about": "Part of a network of reactions for the thermal atomic layer deposition of Pt on itself. The slab was cut from the crystal at rev-vdW-DF2's lattice (a = 3.954 Å), and is 6.8 Å thick, with its lowest 50% of atoms held. In rev-vdW-DF2's tests of this slab with Cl, CO and an adatom, a finer k-mesh than the energies' moved an energy of adsorption by up to 0.02 eV (1.5%), a wider cell (where the site was the same) by 0.03 eV (1.7%), and more held layers by 0.04 eV (2.7%), where the percentages are of those energies' mean size.", "method": "Plane-wave PAW DFT in our DFT code. rev-vdW-DF2 made the structures and vibrations, from starts that learned potentials proposed, and r²SCAN+rVV10, optB88-vdW and RPBE are single points on those structures. optB88-vdW is close kin to rev-vdW-DF2, so their agreement shows little, and RPBE has no dispersion, so it binds large fragments too weakly. A star marks what is adsorbed. Each fragment is alone in its cell on a clean face, where a film that grows is crowded and rough. Energies are electronic, with no zero-point energy unless they say so. The slab is Pt76, with its lowest 38 atoms held, in a cell of 1.29 nm² by 22.5 Å, with a dipole correction. Its k-mesh is 2×2 shifted for structures and 3×3 shifted for energies, which are extrapolated from a Gaussian smearing of 0.2 eV. Each energy had a search for lower electronic states. rev-vdW-DF2's also tested for a magnet, and the other methods have spin only where it found one. Wavenumbers are with the slab held still, so by the reduced mass the stretch of a bond to one of its atoms is too low, by up to about half where that atom is much the lighter. Reactants and products are each at their lowest found, and apart, from runs that aren't among those timed here. Atoms count as bonded within 1.22 times the sum of their covalent radii plus 0.1 Å, and hollows of different stacking aren't told apart.", "search": "The learned potential PET-MAD began 18 scans and 40 guesses with the bonds half made, and refined the lowest, which it also tried at 24 other places. Another learned potential climbed from 32 copies of the lowest tops. DFT tried 4 of the lowest paths, and a lower one may exist. Moves between sites and conformers are taken to be faster than the step. One calculator jumped between all these structures, which is the likely cause of any warning on its trajectory's energy.", "known_errors": ["Against 15 barriers of small molecules on Ru, Rh, Ir and NiAl, derived from measurements (three are those of functionals that match molecular beams, one of them RPBE), the mean absolute error was 0.41 eV (46% of the mean size) in rev-vdW-DF2, 0.50 (55%) in r²SCAN+rVV10, 0.35 (39%) in optB88-vdW and 0.16 (18%) in RPBE. On average rev-vdW-DF2 put the 7 from the gas 0.56 eV (77%) too low, the 5 splittings on the surface 0.29 eV (31%) too low and the 3 recombinations 0.28 eV (22%) too high. In rev-vdW-DF2, 29 differences between them of over 0.2 eV (0.87 on average) were 58% off, and 86% had the right sign. So rev-vdW-DF2 missed our pass mark (0.2 eV and 25%, with differences under 50% off and 85% right in sign). RPBE met it. Trends between faces are barely tested. No measured case had a halogen, a precursor or a large ligand, or was on Mo or a silicide.", "A random 162 steps were searched again on PET-MAD alone, about three times as hard and from another seed. In rev-vdW-DF2 its top was over 0.1 eV lower (about 14% of a typical barrier) in 24, and that much higher in 11. Only 10 of the lower ones were converged saddles that lead to the products, and those were at most 0.5 eV lower.", "As a test of the program alone, VASP made r²SCAN+rVV10 single points on the same structures for 1099 steps of smaller fragments without spin. Its barriers differed from our DFT code's by a mean 0.004 eV (0.6% of their mean size), and by at most 0.03."], "outcome": "The top is a saddle that was converged on DFT's forces, with a negative curvature along its mode. DFT relaxations from its two sides gave the structures before and after it. Those could stop at 0.05 eV/Å, so either may be a shelf and no true minimum.", "top_above_the_reactants_eV": {"rev-vdW-DF2": 2.04, "r²SCAN+rVV10": 2.06, "optB88-vdW": 2.11, "RPBE": 2.26, "range": "0.22 eV, 10% of their mean size (0.07 eV without RPBE)"}, "reaction_energy_eV": {"rev-vdW-DF2": 0.32, "r²SCAN+rVV10": 0.15, "optB88-vdW": 0.39, "RPBE": 0.54, "range": "0.39 eV, 111% of their mean size (0.24 eV without RPBE)", "signs": "agree"}, "rates": {"about": "By transition-state theory, at kT/h over the highest in free energy of the top and the two sides, with no tunnelling, diffusion or count of equivalent paths. Where two fragments meet, a constant is per site, and is to be multiplied by both coverages. The adsorbate's atoms vibrate harmonically on a rigid slab, with imaginary modes and those under 50 cm⁻¹ raised to that, which understates the entropy of what is loosely bound.", "°C": [200, 300, 400], "forward": {"rev-vdW-DF2_zero_point_change_to_the_top_eV": -0.07, "rev-vdW-DF2_prefactor_over_the_top_at_300_°C_per_s": "1.4e+12", "log10_rate_constant_per_s": {"rev-vdW-DF2": [-8.8, -5.1, -2.5], "r²SCAN+rVV10": [-9.1, -5.3, -2.7], "optB88-vdW": [-9.6, -5.8, -3.1], "RPBE": [-11.2, -7.1, -4.2], "range": [2.4, 2.0, 1.7], "range_without_RPBE": [0.8, 0.7, 0.6]}}, "backward": {"rev-vdW-DF2_zero_point_change_to_the_top_eV": -0.03, "rev-vdW-DF2_prefactor_over_the_top_at_300_°C_per_s": "1.2e+13", "log10_rate_constant_per_s": {"rev-vdW-DF2": [-5.0, -1.8, 0.5], "r²SCAN+rVV10": [-7.0, -3.5, -1.0], "optB88-vdW": [-5.0, -1.8, 0.4], "RPBE": [-5.0, -1.8, 0.4], "range": [2.0, 1.7, 1.5], "range_without_RPBE": [2.0, 1.7, 1.5]}}}, "in_rev-vdW-DF2": {"apart": {"CH3CO*": "C to 1 Pt; O to 1 Pt", "CH3C*": "C to 3 Pt", "O*": "O to 3 Pt"}, "along_the_path": {"before": {"eV_against_the_top_on_the_structures_mesh": -1.81, "parting_C5–O6_Å": 1.29, "bonded": "C to 2 Pt; O to 1 Pt"}, "top": {"eV_against_the_top_on_the_structures_mesh": 0.0, "parting_C5–O6_Å": 1.94, "bonded": "C to 3 Pt; O to 2 Pt"}, "after": {"eV_against_the_top_on_the_structures_mesh": -1.5, "parting_C5–O6_Å": 3.02, "bonded": "C to 3 Pt; O to 3 Pt"}}, "at_the_top": {"bonds_to_the_slab_Å": {"C5–Pt(s)": [1.95, 2.02, 2.42], "O6–Pt(s)": [2.0, 2.13]}, "own_bonds_Å": {"C1–H2": 1.1, "C1–H3": 1.1, "C1–H4": 1.1, "C1–C5": 1.49}, "bader_charge_e": -0.53, "bader_charges_e": {"C1": 0.06, "H2": 0.05, "H3": 0.06, "H4": 0.06, "C5": -0.09, "O6": -0.66}, "work_function_eV": {"clean": 5.95, "with_it": 5.52}, "d_band_centre_of_the_bonded_atoms_when_clean_eV": -2.18, "largest_move_of_a_slab_atom_Å": 0.19, "wavenumbers_cm-1": "492i 131 141 166 265 311 400 472 533 947 976 1108 1330 1385 1390 2927 2994 3013", "structure_Å": "C1 0.00 0.00 2.79; H2 -0.94 0.57 2.91; H3 -0.10 -0.96 3.33; H4 0.83 0.58 3.23; C5 0.25 -0.26 1.35; O6 1.95 -1.15 1.50; Pt(s) 1.69 0.44 0.12; Pt(s) -0.94 1.43 0.08; Pt(s) -0.66 -1.42 0.08; Pt(s) 1.92 -2.56 0.08"}}, "run_times": ["a search for a fragment's poses with the learned potential PET-MAD (82 atoms): 384 s on 16 vCPUs (AMD EPYC).", "a search for a step's saddles with the learned potential PET-MAD (82 atoms): 609 s on 16 vCPUs (Intel Xeon).", "rev-vdW-DF2 search for a saddle and its ends in our DFT code, with the learned potential PET-MAD choosing the steps, 2 runs (82 atoms): 1,115 to 2,894 s each on 16 vCPUs (AMD EPYC, Intel Xeon).", "rev-vdW-DF2 relaxation of a slab in our DFT code (76 atoms): 85 s on 16 vCPUs (Intel Xeon).", "rev-vdW-DF2 single point on a slab in our DFT code, with a search for lower electronic states, 3 runs (76 to 82 atoms): 46 to 621 s each on 16 vCPUs (AMD EPYC, Intel Xeon).", "r²SCAN+rVV10 single point on a slab in our DFT code, with a search for lower electronic states, 2 runs (76 to 82 atoms): 208 to 216 s each on 16 vCPUs (AMD EPYC).", "optB88-vdW single point on a slab in our DFT code, with a search for lower electronic states, 2 runs (76 to 82 atoms): 71 to 96 s each on 16 vCPUs (AMD EPYC).", "RPBE single point on a slab in our DFT code, with a search for lower electronic states, 2 runs (76 to 82 atoms): 63 to 78 s each on 16 vCPUs (AMD EPYC).", "searches for saddles and their ends with a learned potential, and not DFT (82 atoms): 15 s on one shared H100.", "rev-vdW-DF2 force constants of an adsorbate by finite differences in our DFT code (82 atoms): 1,056 s on 16 vCPUs (AMD EPYC)."]}